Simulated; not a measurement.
{"formula": "SrBi2O6", "space_group": "P-31m", "property": "point defect", "of": {"defect": "Sr on Bi's site"}, "method": {"name": "r²SCAN supercell at one k-point, searched from several starting structures in PBEsol, relaxed in VASP, given its energies by single points in our DFT code, corrected for its size, and set against HSE06's band edges", "program": "VASP 6.6.1 for the supercells' structures, with our DFT code for their energies, our DFT code for the band edges and the permittivity, and pydefect 0.10.1 for the correction", "known_error": "This sort of defect wasn't checked systematically, but donors' levels deeper than 0.1 eV were 0.4 eV from measured ones on average, and anion vacancies' 0.6 eV; formation energies were 0.5 eV off for Schottky and Frenkel pairs, nearly all in halides, and a like calculation of neutral oxygen vacancies was 0.8 eV off. All those tests but the oxygen vacancies' had VASP's energies for the supercells, and not our DFT code's. The cells weren't relaxed again in our DFT code, which would usually change the energies only slightly. A capture's relaxation and emission peak are more sensitive to that."}, "notes": ["Charges from +3 to −3 were calculated, in a supercell of 54 atoms whose images lie 9.6 Å apart. There, at one mean-value k-point, away from Γ, VASP relaxed 25 defect structures with PBEsol, and then, with r²SCAN, the best at each charge that the defect held. A relaxation stops, often at its first step in the second functional, once it is predicted to gain under 4 meV more in the first or 8 meV in the second, and that gain is counted. One that runs out of steps may have up to 50 meV left. The size correction (after Kumagai and Oba) uses a static permittivity of 7.7 to 12.4 by axis.", "The remaining notes are on the crystal's structure and ground state.", "The gap in r²SCAN is typically 20 to 30% too narrow, by our tests."], "caution": "Some of these results are doubtful; see the notes after them.", "structure": {"cell": {"a": 5.571, "c": 5.369}, "sites": [["Sr", "1a", 0, 0, 0], ["Bi", "2d", "1/3", "2/3", 0.5], ["O", "6k", 0.3706, 0, 0.2831]], "relaxed_in": "r²SCAN", "starting_structure": "a measured one from the Crystallography Open Database"}, "values": {"host_band_gap_eV": 2.77, "stable_charges": [3, 2, 1, -2, -3], "further_charges_may_be_stable": true, "transition_levels": [{"charges": "+3/+2", "above_valence_band_eV": null, "below_conduction_band_eV": null}, {"charges": "+2/+1", "above_valence_band_eV": null, "below_conduction_band_eV": null}, {"charges": "+1/-2", "above_valence_band_eV": 2.31, "below_conduction_band_eV": 0.46}, {"charges": "-2/-3", "above_valence_band_eV": null, "below_conduction_band_eV": null}], "formation_energy_with_fermi_level_at_valence_band_top_eV": {"+3": -0.62, "+2": null, "+1": 2.9, "-1": 7.71, "-2": 9.82, "-3": 12.36}, "formation_energy_with_fermi_level_in_mid_gap_eV": 3.54, "growth_for_these_energies": {"chemical_potentials_from_elements_at_0_K_eV": {"Sr": -7.01, "Bi": -3.3}, "in_equilibrium_with": ["the phases into which the crystal would decompose, in its place", "solid BiO₂ from the Materials Project", "solid Sr₂Bi₂O₇ (structure by analogy)"]}, "unpaired_electrons": {"+3": 0, "+2": 1, "+1": 0, "-2": 1, "-3": 0}}, "ground_state": {"method": "r²SCAN", "program": "our DFT code", "energy_above_hull_meV_per_atom": 21, "magnetic_order": "none"}, "notes_on_the_results": {"notes": ["Aligned by the mean electrostatic potential, HSE06's valence-band top lies 0.83 eV below r²SCAN's, and its conduction-band bottom 0.21 eV above r²SCAN's, whose gap is 1.73 eV with the supercell's settings. These values leave out spin–orbit coupling, which widens the ground state's gap by 0.04 eV. Unless it is said below, a deep level stays put while those edges move, so its depth changes by that edge's shift.", "The formation energies and levels are from single points in our DFT code with r²SCAN, at the same k-point, on the structures that VASP relaxed: the perfect cell's and the defect's at charges of +3, +2, +1, 0, −1, −2 and −3. The elements' energies are our DFT code's too, as the chemical potentials are. The structures, the spins, the orbitals that decide which states count and the relaxation that follows a capture are VASP's. So are r²SCAN's own gap and band edges above, and the energy by which the perfect crystal traps a carrier, which therefore compares only roughly with the energies here.", "The level (+1/−2) is where those two charges cross, but the charge 0 may be stable between them, since not every starting structure settled in the search for a distortion that traps its electron. Whatever that state's energy, the charges +1 and −1 cross 2.40 eV above the valence-band top and 0.37 eV below the conduction-band bottom, so the donor level is at least that deep. The charge of −2 may not be stable at all, since the state at a charge of 0 may lie lower.", "At a charge of −3, it has 6 O at 2.41 Å, where Bi had 6 O at 2.11 Å. At a charge of −2, with one unpaired electron and 81% of the atoms' spin on six O, it has 6 O at 2.40 Å, where Bi had 6 O at 2.11 Å. At a charge of +1, it has 6 O at 2.32 to 2.71 Å, where Bi had 6 O at 2.11 Å (of which 2 O are now 3.47 to 3.56 Å away), and lies 2.2 Å off the site, and one O atom has moved 2.0 Å off its site. At a charge of +2, with one unpaired electron and 67% of the atoms' spin on three O, it has 5 O at 2.32 to 2.65 Å, where Bi had 6 O at 2.11 Å (of which 3 O are now 3.00 to 3.73 Å away), and lies 2.2 Å off the site, and one O atom has moved 2.1 Å off its site. At a charge of +3, it has 5 O at 2.33 to 2.64 Å, where Bi had 6 O at 2.11 Å (of which 3 O are now 3.20 to 3.82 Å away), and lies 2.2 Å off the site, and one O atom has moved 2.5 Å off its site.", "By these energies the crystal can't form from O₂ at 1000 K and 1 bar (−1.10 eV for O), so, of the growths that its competing phases allow, the one that needs the least of that gas is taken, whether or not it is the best. These energies put the crystal 20 meV per atom above its competing phases of other formulas, which is within the functional's error, so it is taken as level with them, which narrows the chemical potentials' range or fixes them.", "That near the conduction-band bottom, and at so high a charge, (−2/−3) may not lie in the gap at all, given the error of the correction for the cell's size. Not every starting structure settled in the search for a distortion that traps an electron at a charge of +1, so a lower state at a charge of 0 may have been missed.", "These further numbers aren't settled. By r²SCAN's own states, at +3, +2, +1, 0, −1, −2 and −3, (+1/−2) lies 0.46 eV below the conduction-band bottom, and (+1/0) lies 0.47 eV inside the conduction band. At a charge of 0 the search for a trapped electron found one that is bound by 0.23 eV, but its level reached the gap's other edge, where this method can't follow it. The distortion that traps the electron costs 0.77 eV, so that its light would peak at 1.77 eV.", "With the Fermi level near enough to the valence-band top its energy may be below zero, and if so it would form until it had pushed the Fermi level back.", "The size correction reaches 2.1 eV, so the energy at a charge of −3 is less sure. At a charge of +1, +2 and +3 it has moved so far that it is really an interstitial beside a vacancy. This Sr has no valence electron left to give once the defect's charge is −3, so at +1 and +3 the further holes are on the host's atoms, some of which may have formed a new bond. Only the nearest neighbours are listed, so longer bonds may be left out. In such a compound of Bi, HSE06's gap may be too wide as well as too narrow, and the levels' depths err with it. The edges' error also passes into the formation energies of charged states, and of those with a shallow or localised carrier.", "At one or more charges, the potentials at the distant atoms, on which the correction for the supercell's size is aligned, disagree among themselves. So that correction is unusually uncertain there, and the values that it's likeliest to spoil aren't given.", "The remaining notes are on the crystal's structure and ground state.", "Learned potentials relaxed some other structures of this formula and put them higher, and DFT didn't calculate them, so one may still be lower."]}, "run_times": {"this_property": ["Our DFT code, r²SCAN single point, 9 runs: from 3 s (9 atoms, 80 k-points) to 61 s (54 atoms, 1 k-point, spin-polarised, charged cell) on 4 vCPUs, summing to 4.5 min.", "Our DFT code, HSE06 single point with band energies (9 atoms, 80 k-points, bands at 1 k-point): 21 s on 16 vCPUs (AMD EPYC).", "Our DFT code, r²SCAN single point with band energies (9 atoms, 150 k-points, bands at 4 k-points): 7 s on 4 vCPUs (AMD EPYC).", "Our DFT code, r²SCAN DFPT Γ-point phonons, permittivity and Born charges with their ground state (9 atoms, 5×5×5 k-mesh, further k-points of its own for the field's response): 19 s on 16 vCPUs (AMD EPYC).", "pydefect, finite-size charge corrections, 33 runs: 2 to 3 s each on 4 vCPUs, summing to 88 s.", "Its runs, timed or not, include those on the perfect crystal, and any on an element, but not those behind its hull of competing phases."]}}